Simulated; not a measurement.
{"formula": "(NH4)2Ni(H2P2O7)2·2H2O", "space_group": "P-1", "property": "band gap", "method": {"name": "HSE06, without phonons or spin–orbit coupling", "program": "dft", "known_error": "In our tests on 44 magnetic insulators of 3d metals, HSE06 missed the measured gap, mostly an edge of absorption, by 0.7 eV on average, and was usually too wide."}, "notes": ["The least direct gap is taken within one spin.", "Excitations within a partly filled d shell can absorb light far below this gap.", "Coordinates of k are in the reciprocal axes of the conventional cell.", "The remaining notes are on the crystal's structure and ground state.", "r²SCAN+U+rVV10 can choose the wrong magnetic order, or give one to a crystal that really has none."], "caution": "The crystal's structure or ground state is in some doubt; see the notes after the results.", "values": {"band_gap_eV": 6.2, "gap_type": "indirect, but nearly direct", "valence_top_at": "Γ", "conduction_bottom_at": "zone-boundary point k = (0.5, 0, 0.5)", "least_direct_gap_eV": 6.21, "least_direct_gap_at": "zone-boundary point k = (0.5, 0, 0.5)", "sizes_of_the_largest_moments_within_atomic_spheres_μB": {"Ni": 1.75}}, "structure": {"cell": {"a": 6.944, "b": 7.146, "c": 7.697, "alpha": 80.06, "beta": 68.91, "gamma": 87.64}, "sites": [["N", "2i", 0.4232, 0.7896, 0.1945], ["H", "2i", 0.1035, 0.2058, 0.6652], ["H", "2i", 0.123, 0.3402, 0.8029], ["H", "2i", 0.2493, 0.4756, 0.0424], ["H", "2i", 0.3215, 0.8921, 0.173], ["H", "2i", 0.3675, 0.6584, 0.1956], ["H", "2i", 0.4389, 0.79, 0.3225], ["H", "2i", 0.4031, 0.2165, 0.4385], ["H", "2i", 0.4348, 0.1827, 0.9114], ["Ni", "1a", 0, 0, 0], ["P", "2i", 0.1445, 0.2325, 0.2719], ["P", "2i", 0.2709, 0.7157, 0.7355], ["O", "2i", 0.0439, 0.2335, 0.7941], ["O", "2i", 0.097, 0.7301, 0.6403], ["O", "2i", 0.1829, 0.1096, 0.1215], ["O", "2i", 0.2078, 0.1528, 0.436], ["O", "2i", 0.2473, 0.5189, 0.8514], ["O", "2i", 0.2554, 0.4298, 0.176], ["O", "2i", 0.2616, 0.8786, 0.8372], ["O", "2i", 0.4659, 0.7321, 0.5506]], "relaxed_in": "r²SCAN+U+rVV10 (U = 2.4 eV on Ni)", "starting_structure": "a measured one from the Crystallography Open Database"}, "ground_state": {"method": "r²SCAN+U+rVV10", "program": "dft", "energy_above_hull_meV_per_atom": 0, "band_gap_eV": 4.99, "magnetic_order": "ferromagnetic", "kind_of_order_is_decided_in_this_method": false}, "notes_on_the_results": {"notes": ["Both edges belong to the minority spin.", "The remaining notes are on the crystal's structure and ground state.", "Its volume ends 6% smaller than in the measured structure from which it began. The calculation leaves out thermal and zero-point expansion.", "The magnetic order is undecided, since the lowest states are too close to rank with confidence.", "The gap depends on the order: in r²SCAN+U+rVV10 and on the same k-points, another state, with opposed spins and no net moment, has a gap that is 0.06 eV wider."]}, "run_times": {"this_property": ["HSE06 single point with band energies (39 atoms, 18 k-points, bands at 6 k-points, spin-polarised): 41 s on 16 vCPUs (AMD EPYC)."]}}